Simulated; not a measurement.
{"formula": "RbGaSn2F8", "space_group": "P-1", "property": "relaxed structure and formation energy", "method": {"name": "r²SCAN+rVV10", "program": "dft", "known_error": "On layered crystals in our tests, it missed measured formation enthalpies by 0.08 eV per atom and volumes by 1.9% on average; but in 131 F-rich crystals, r²SCAN+rVV10, mostly without a U, made every volume smaller than the measured one, by 6% on average. Its competing phases and elements may have used any of our builds. Put on one zero, their energies agreed within 0.13 meV per atom in nine of ten, but about one magnetic run in fifty ended in another state."}, "notes": ["The values with spin–orbit coupling rest on a further run, with no atom moved. All the others leave it out.", "The hull is built from a list of measured and predicted phases of these elements, in the same method. Most of those were relaxed by a learned potential and then loosely by DFT, which in a few left the potential's cell as it was.", "A label such as F1 counts that element's sites, in the structure's order.", "The formation energy is relative to bcc Rb, α-Ga, grey Sn and F₂ molecules.", "Our list of phases has no other structure of this formula, so none was compared.", "The gap of a halide in r²SCAN+rVV10 is typically 25 to 35% too narrow, by our tests."], "values": {"formation_energy_eV_per_atom": -2.738, "energy_above_hull_meV_per_atom": 19, "cohesive_energy_eV_per_atom": 4.23, "band_gap_eV": 3.64, "gap_is_direct": false, "least_direct_gap_eV": 3.69, "density_g_per_cm3": 4.74, "volume_Å3_per_atom": 15.89, "magnetic_order": "none", "formation_energy_with_spin_orbit_eV_per_atom": -2.733, "band_gap_with_spin_orbit_eV": 3.62, "least_direct_gap_with_spin_orbit_eV": 3.67, "dimensions_of_bonding": 3, "is_polar": false, "nearest_neighbours_Å": {"Ga–F": 1.88, "Sn–F": 2.18, "Rb–F": 2.84}, "neighbours": {"Rb": "10 F at 2.84 to 3.29 Å", "Ga": "6 F (4 at 1.88 and 2 at 1.91 Å) [GaF₆ octahedron, angles 85 to 95°]", "Sn": "5 F at 2.18 to 2.37 Å", "F1 and F2": "1 Ga at 1.88 Å, 1 Sn at 2.25 to 2.37 Å (Ga–F–Sn 103 to 159°) and 1 Rb at 2.89 Å", "F3": "1 Ga at 1.91 Å, 1 Sn at 2.26 Å (Ga–F–Sn 106°) and 2 Rb at 2.98 and 3.29 Å", "F4": "2 Sn at 2.18 and 2.25 Å (106° apart) and 1 Rb at 2.84 Å"}, "shortest_distances_of_other_pairs_Å": {"Ga–Sn": 3.34, "Sn–Sn": 3.54, "Rb–Ga": 3.66, "Rb–Sn": 3.95}, "lowest_mixture_of_other_formulas": [{"formula": "RbGaF4", "space_group": "Pmmn", "share_of_atoms": 0.5, "formation_energy_eV_per_atom": -3.068, "structure_is_by_analogy": true}, {"formula": "SnF2", "space_group": "Pbcn", "share_of_atoms": 0.5, "formation_energy_eV_per_atom": -2.446, "structure_is_from": "our own calculations"}], "energy_above_that_mixture_meV_per_atom": 19}, "structure": {"cell": {"a": 4.906, "b": 6.407, "c": 6.647, "alpha": 107.01, "beta": 102.89, "gamma": 97.21}, "sites": [["Rb", "1a", 0, 0, 0], ["Ga", "1f", 0.5, 0, 0.5], ["Sn", "2i", 0.7429, 0.5549, 0.2586], ["F", "2i", 0.3859, 0.2441, 0.4272], ["F", "2i", 0.1223, 0.8373, 0.3652], ["F", "2i", 0.412, 0.1336, 0.7686], ["F", "2i", 0.2773, 0.4429, 0.0721]], "relaxed_in": "r²SCAN+rVV10", "before_relaxation": {"source": "a calculated one from the Alexandria database", "space_group": "P-1", "cell": {"a": 5.262, "b": 5.57, "c": 7.642, "alpha": 95.97, "beta": 90.45, "gamma": 94.38}, "sites": [["Rb", "1a", 0, 0, 0], ["Ga", "1b", 0, 0, 0.5], ["Sn", "2i", 0.4927, 0.5304, 0.27], ["F", "2i", 0.1512, 0.2095, 0.3429], ["F", "2i", 0.2214, 0.7507, 0.4153], ["F", "2i", 0.2486, 0.1205, 0.6887], ["F", "2i", 0.3119, 0.639, 0.0495]]}}, "notes_on_the_results": {"notes": ["DFT reaches this structure both by itself and after a learned potential has taken the relaxation's first steps. No distortion of lower symmetry was looked for, except any that an order of spins or orbitals brings, so the crystal may be unstable against one.", "Through its 6 F, Ga shares edges with 2 Sn, and corners with 2 Sn. Through its 5 F, Sn shares edges with 1 Ga and 1 Sn, and a corner with 1 Ga. That count leaves out Rb.", "The crystal's strongest bonds, judged by their lengths, formed layers before its relaxation, and now form a three-dimensional network. A bond that joins them, Sn–F, has shortened from 2.76 to 2.25 Å.", "The SnF₂ in the mixture lies 5 meV per atom below a measured form, which is in space group C2/c (COD 1523455).", "No moments survive from a start with parallel spins.", "The band gap is indirect, from a point near k = (0.12, 0.18, −0.1) to the zone-boundary point k = (0, 0.5, 0). The least direct gap lies at the zone-boundary point k = (0, 0.5, 0). Here k is in the reciprocal axes of the conventional cell."]}, "run_times": {"relaxation_and_ground_state": ["The learned potential PET-MAD, first guess at the structure, which DFT may not use (12 atoms): 19 s on 4 vCPUs (AMD EPYC).", "r²SCAN+rVV10 single point, 3 runs (12 atoms): from 5 s (45 k-points, spin-polarised) to 10 s (200 k-points) on 16 vCPUs, summing to 24 s.", "r²SCAN+rVV10 single point (12 atoms, 36 k-points): 8 s on 4 vCPUs (Intel Xeon).", "r²SCAN+rVV10 relaxation, 3 runs (12 atoms): from 6 s (36 k-points, 2 steps) to 20 s (32 k-points, 12 steps) on 16 vCPUs (Intel Xeon), summing to 40 s.", "r²SCAN+rVV10 single point with band energies (12 atoms, 48 k-points, bands at 198 k-points): 9 s on 16 vCPUs (Intel Xeon).", "r²SCAN+rVV10 single point with band energies (12 atoms, 48 k-points, bands at 30 k-points): 13 s on 4 vCPUs (Intel Xeon).", "r²SCAN+rVV10+SOC single point with band energies (12 atoms, 36 k-points, bands at 12 k-points): 11 s on 16 vCPUs (Intel Xeon).", "Together these used 25 vCPU-minutes."]}}